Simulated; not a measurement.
{"formula": "BaTmCo4O7", "space_group": "P1", "property": "refractive index and optical absorption", "method": {"name": "r²SCAN+U by independent particles, moved to HSE06's gap, without excitons, local fields, phonons or spin–orbit coupling", "program": "our DFT code", "known_error": "We have no test on magnets or with 4f electrons held in the core, and in our tests on 54 other crystals with direct gaps over 1.2 eV, it missed the refractive index measured below the gap by 3% on average."}, "notes": ["The onsets share the error of HSE06's gap. In our tests on 44 magnetic insulators of 3d metals, HSE06 missed the measured gap, mostly an edge of absorption, by 0.7 eV on average, and was usually too wide.", "Coordinates of k are in the reciprocal axes of the conventional cell.", "The remaining notes are on the crystal's structure and ground state.", "Tm is calculated as trivalent, with its 4f electrons held in the core, so their moment and levels are left out. Its PAW file is pslibrary's, regenerated with an added f projector that was set by agreement with VASP.", "Tm's empty 4f level may really lie below the conduction band, and narrow the gap.", "In our tests on oxides, the gap in r²SCAN with a U missed measured ones by 0.5 eV on average, and was about as often too wide as too narrow.", "r²SCAN+U can choose the wrong magnetic order, or give one to a crystal that really has none.", "With a U, an order of the d orbitals can distort a crystal far more than it really does."], "caution": "Some of these results are doubtful; see the notes after them.", "values": {"refractive_index_at_long_wavelengths": 2.07, "electronic_permittivity": 4.3, "refractive_index_at_589_nm": 2.31, "refractive_index_at_589_nm_by_polarisation": {"at 50° from a": 2.25, "at 24° from c": 2.28, "at 21° from b": 2.41}, "birefringence_at_long_wavelengths": 0.047, "birefringence_at_589_nm": 0.165, "abbe_number": null, "onset_of_direct_absorption_at_1_per_μm_eV": 2.01, "onset_above_band_gap_eV": 0.1, "onset_of_direct_absorption_at_10_per_μm_eV": 3.09, "direct_absorption_at_589_nm_per_μm": 5.6, "efficiency_of_an_ideal_solar_cell_0.5_μm_thick_by_direct_absorption_percent": 20.9}, "structure": {"cell": {"a": 6.261, "b": 6.269, "c": 10.239, "alpha": 90.42, "beta": 90.29, "gamma": 119.84}, "sites": [["Ba", "1a", 0, 0, 0], ["Ba", "1a", 0.3286, 0.6712, 0.5043], ["Tm", "1a", 0.002, 0.996, 0.6235], ["Tm", "1a", 0.3235, 0.679, 0.1242], ["Co", "1a", 0.012, 0.4918, 0.8132], ["Co", "1a", 0.3229, 0.1594, 0.3143], ["Co", "1a", 0.4846, 0.9973, 0.8141], ["Co", "1a", 0.5114, 0.5213, 0.8203], ["Co", "1a", 0.6588, 0.338, 0.5615], ["Co", "1a", 0.6691, 0.3325, 0.0627], ["Co", "1a", 0.8156, 0.6837, 0.3144], ["Co", "1a", 0.8526, 0.1856, 0.3165], ["O", "1a", 0.0023, 0.4374, 0.0019], ["O", "1a", 0.1347, 0.8364, 0.2314], ["O", "1a", 0.1596, 0.8127, 0.7372], ["O", "1a", 0.1806, 0.3681, 0.269], ["O", "1a", 0.2035, 0.3433, 0.7459], ["O", "1a", 0.3263, 0.1063, 0.5], ["O", "1a", 0.4386, 0.0013, 0.0008], ["O", "1a", 0.5488, 0.5536, 0.0013], ["O", "1a", 0.6608, 0.8714, 0.2527], ["O", "1a", 0.6655, 0.3441, 0.7557], ["O", "1a", 0.6705, 0.3368, 0.2562], ["O", "1a", 0.6911, 0.8518, 0.7663], ["O", "1a", 0.7676, 0.671, 0.5018], ["O", "1a", 0.8768, 0.2136, 0.5013]], "relaxed_in": "r²SCAN+U (U = 2.3 eV on Co)", "starting_structure": "a calculated one from the Open Quantum Materials Database"}, "ground_state": {"method": "r²SCAN+U", "program": "our DFT code", "energy_above_hull_meV_per_atom": 3, "magnetic_order_without_4f_moments": "ferrimagnetic", "kind_of_order_is_decided_in_this_method": false}, "notes_on_the_results": {"notes": ["Every transition is moved up by 1.04 eV, which makes the least direct gap 1.98 eV, as in HSE06. The band gap in HSE06 is 1.91 eV, and without phonons nothing is absorbed between the two.", "The transition across r²SCAN+U's least direct gap, at the zone-boundary point k = (0.5, 0, 0), is weak: its Kane energy 2|p|²/m is 0.01 eV, as a mean over polarisations. No transition at that point up to 3.0 eV higher has a mean Kane energy of 1 eV.", "The polarisations' onsets lie close together: their spread, from where one reaches 1 per μm to where all do, is 0.06 eV.", "Up to 9 eV, the mean ε₂, smoothed by 0.1 eV, has peaks of 1.0 at 2.2 eV and 1.6 at 3.8 eV.", "Light of 589 nm lies above the direct gap, so the index there is the real part of a complex one, which we haven't tested and which can change fast with the wavelength. The mean index doesn't rise from 656 nm to 486, where it is 2.24 and 2.15, so it has no Abbe number.", "Sunlight (AM1.5G) offers 16.8 mA/cm² above the band gap of 1.91 eV, of which a film 500 nm thick on a mirror, with no reflection at its front, absorbs 14.2 by direct transitions. With only the radiative loss of a perfect absorber with that gap, a film's efficiency would be 20.9%. That is as uncertain as the absorption near the edge.", "The shift exceeds the gap that it corrects, so the strength of the absorption near the edge is uncertain. Where that absorption is strong, the index is uncertain too, even at long wavelengths. In a magnet one shift for all transitions is crude, and those within an ion's own shell, which colour many such crystals, are missing. The 4f electrons of Tm are held in the core, so every transition from or to them is missing, and the real crystal can absorb light below these onsets.", "The remaining notes are on the crystal's structure and ground state.", "The crystal's relaxation began in space group Cc with 26 atoms in the primitive cell, and didn't keep that symmetry.", "The magnetic order is undecided, since the lowest states are too close to rank with confidence. Its opposed Co moments are equal, as in an antiferromagnet, and it counts as ferrimagnetic only because no symmetry relates their sites."]}, "run_times": {"this_property": ["Our DFT code, HSE06 single point with band energies (26 atoms, 24 k-points, bands at 6 k-points, spin-polarised): 24 min on 16 vCPUs (AMD EPYC).", "Our DFT code, r²SCAN+U single point with independent-particle optics (26 atoms, 120 k-points, 267 bands, k·p interpolation between the k-points, spin-polarised): 8.2 min on 16 vCPUs (AMD EPYC).", "Our DFT code, r²SCAN+U single point with independent-particle optics (26 atoms, 120 k-points, 1 k-point for the optics, 94 empty bands, spin-polarised): 4.8 min on 16 vCPUs (AMD EPYC).", "Together these used 9.8 vCPU-hours."]}}